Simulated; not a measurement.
{"formula": "CuCoAs2O7", "space_group": "P1", "property": "Bader charges", "method": {"name": "r²SCAN+U (U = 2.3 eV on Co), with Bader's analysis of the density", "program": "our DFT code", "known_error": "In our tests on over 100 crystals, our DFT code's and VASP's mean charges of an element differed by 0.01 e in the median, and by about 0.3 e at most, in perchlorates, where our DFT code's match a calculation with all the electrons."}, "notes": ["Sites are numbered by element in the order of the structure's list, and are given only where an element's atoms differ by 0.05 e or more.", "A Bader charge is not an oxidation state: in a salt it's usually smaller, and in an alloy it also counts how the atoms share the space.", "Our own script averages the atoms' charges, and gives any maximum of the density on a bond between two like atoms of a non-metal or metalloid to those atoms.", "The remaining notes are on the crystal's structure and ground state.", "r²SCAN binds monovalent Cu in oxides too weakly against divalent Cu and the metal, by about 0.1 eV for each Cu atom in our test against measurement. So it makes Cu₂O unstable against CuO and Cu, though the real one is stable.", "r²SCAN+U can choose the wrong magnetic order, or give one to a crystal that really has none."], "caution": "The crystal's structure or ground state is in some doubt; see the notes after the results.", "structure": {"cell": {"a": 4.807, "b": 5.418, "c": 5.405, "alpha": 103.19, "beta": 98.29, "gamma": 100.97}, "sites": [["Cu", "1a", 0, 0, 0], ["Co", "1a", 0.0714, 0.59, 0.3518], ["As", "1a", 0.4813, 0.4736, 0.8858], ["As", "1a", 0.6785, 0.0249, 0.4668], ["O", "1a", 0.259, 0.3424, 0.0609], ["O", "1a", 0.3346, 0.6129, 0.6798], ["O", "1a", 0.3526, 0.8834, 0.2835], ["O", "1a", 0.6282, 0.2144, 0.7563], ["O", "1a", 0.7917, 0.6816, 0.0722], ["O", "1a", 0.8652, 0.2112, 0.308], ["O", "1a", 0.8962, 0.861, 0.6084]], "relaxed_in": "r²SCAN+U (U = 2.3 eV on Co)", "starting_structure": "a calculated one from the Open Quantum Materials Database"}, "values": {"mean_charges_e": {"Cu": 1.29, "Co": 1.5, "As": 2.85, "O": -1.21}, "charges_of_unlike_sites_e": {"O1": -1.19, "O2": -1.22, "O3": -1.21, "O4": -1.25, "O5": -1.22, "O6": -1.22, "O7": -1.18}, "mean_basin_volumes_Å3": {"Cu": 10.3, "Co": 9.4, "As": 7.5, "O": 13.9}}, "ground_state": {"method": "r²SCAN+U", "program": "our DFT code", "energy_above_hull_meV_per_atom": 34, "magnetic_order": "antiferromagnetic"}, "notes_on_the_results": {"notes": ["The remaining notes are on the crystal's structure and ground state.", "The crystal's relaxation moved far from the starting structure.", "The crystal has moments on Cu, which has no U, and in our tests on such compounds the gap in r²SCAN+U was typically a third of HSE06's."]}, "run_times": {"this_property": ["Our DFT code, r²SCAN+U single point with Bader charges (22 atoms, 168 k-points, spin-polarised): 86 s on 16 vCPUs (AMD EPYC)."]}}